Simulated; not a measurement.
{"formula": "AgBSe2", "space_group": "I-42d", "property": "point defect", "of": {"defect": "interstitial H"}, "method": {"name": "r²SCAN supercell at one k-point, searched from several starting structures in PBEsol, corrected for its size, and set against HSE06's band edges", "program": "VASP 6.6.1, with our DFT code for the band edges and the permittivity, and pydefect 0.10.1 for the correction", "known_error": "Hydrogen's levels were 0.07 eV from measured ones on average in eight semiconductors; formation energies were 0.5 eV off for Schottky and Frenkel pairs, nearly all in halides, and a like calculation of neutral oxygen vacancies was 0.8 eV off."}, "notes": ["Charges from +1 to −1 were calculated, in a supercell of 48 atoms whose images lie 10.2 Å apart. There, at one mean-value k-point, away from Γ, VASP relaxed eleven defect structures with PBEsol, and then, with r²SCAN, the best at each charge that the defect held. A relaxation stops, often at its first step in the second functional, once it is predicted to gain under 4 meV more in the first or 8 meV in the second, and that gain is counted. One that runs out of steps may have up to 50 meV left. The size correction (after Kumagai and Oba) uses a static permittivity of 9.3 to 10.8 by axis.", "Only its likeliest places were calculated, so a lower one may have been missed. Only the nearest neighbours are listed, so longer bonds may be left out. HSE06 often makes so wide a gap too narrow, by a few tenths of an eV or, in the widest, by over 2 eV, so levels may lie further from one edge or both than is given, and one just inside the true gap may be missed. The edges' error also passes into the formation energies of charged states, and of those with a shallow or localised carrier.", "The remaining notes are on the crystal's structure and ground state.", "r²SCAN puts Cu's and Ag's filled d levels too high, so such a compound's gap is typically 0.6 to 1.1 eV too narrow, and can close."], "values": {"host_band_gap_eV": 2.62, "stable_charges": [1, -1], "transition_levels": [{"charges": "+1/-1", "above_valence_band_eV": 0.67, "below_conduction_band_eV": 1.95}], "formation_energy_with_fermi_level_at_valence_band_top_eV": {"+1": 0.98, "0": 2.06, "-1": 2.31}, "formation_energy_with_fermi_level_in_mid_gap_eV": 1.0, "growth_for_these_energies": {"favours_the_defect": "most", "chemical_potentials_from_elements_at_0_K_eV": {"H": -0.71}, "in_equilibrium_with": ["H₂ gas at 1000 K and 1 bar"]}, "capture_of_a_carrier": {"charge_before": 1, "captures": "electron", "zero_phonon_line_eV": 1.55, "relaxation_energy_eV": 1.73, "mean_phonon_energy_meV": null, "huang_rhys_factor": null, "classical_barrier_to_nonradiative_capture_eV": null, "emission_peak_if_radiative_eV": null, "emission_width_at_300_K_eV": null}}, "structure": {"cell": {"a": 5.79, "c": 9.119}, "sites": [["Ag", "4a", 0, 0, 0], ["B", "4b", 0, 0, 0.5], ["Se", "8d", 0.3302, 0.25, 0.125]], "relaxed_in": "r²SCAN", "starting_structure": "a calculated one from the Alexandria database"}, "ground_state": {"method": "r²SCAN", "program": "our DFT code", "energy_above_hull_meV_per_atom": 54, "magnetic_order": "none"}, "notes_on_the_results": {"notes": ["Aligned by the mean electrostatic potential, HSE06's valence-band top lies 0.35 eV below r²SCAN's, and its conduction-band bottom 0.13 eV above r²SCAN's, whose gap is 2.13 eV with the supercell's settings. Unless it is said below, a deep level stays put while those edges move, so its depth changes by that edge's shift.", "The level (+1/−1) takes more than one electron at once (negative U), and there the charge 0 lies 0.41 eV higher.", "At a charge of +1, it has 1 Se at 1.53 Å, and one Ag atom has moved 0.7 Å away from it. At a charge of −1, it has 1 B at 1.17 Å, and one B atom has moved 1.2 Å towards it.", "At a charge of +1 the defect can capture an electron from the conduction-band bottom, which frees 1.55 eV. The atoms then rearrange, by 14.1 amu^½ Å in mass-weighted distance, and give 1.73 eV to phonons, which is more than that, so it gives off no light. Of that relaxation, 0.05 eV is the correction for the cell's size, mostly for the ions' polarisation beyond it. The motion and its forces are only those within the cell. An atom moves by 1.5 Å or more, so that distance is too long if a like site lies nearer. By the forces that set off that motion, the phonons' mean energy is 50 meV, and so the Huang–Rhys factor is 35. The two states' parabolas cross 0.00 eV up, which is the classical barrier to capture without light. Any error in HSE06's gap passes into these energies. This capture is at the level (+1/0), 1.07 eV above the valence-band top and 1.55 eV below the conduction-band bottom. That isn't among the levels above, since the state at a charge of 0 misses being stable by 0.41 eV where it comes nearest. In that state, with one unpaired electron and 38% of the atoms' spin on two Se and one Ag, it has 1 B at 1.18 Å, and one B atom has moved 1.2 Å towards it. One pair of parabolas doesn't describe so long a move, so the phonons' energy, the Huang–Rhys factor and the barrier can't be trusted. In our tests in GaN, this method's emission peaks were 0.15 to 0.9 eV too low.", "H₂ is taken as no richer than at 1000 K and 1 bar, and all else is at 0 K. With the Fermi level less than 0.31 eV below the conduction-band bottom its energy is below zero, so it would form until it had pushed the Fermi level back."]}, "run_times": {"this_property": ["Our DFT code, r²SCAN single point (8 atoms, 75 k-points): 8 s on 4 vCPUs (Intel Xeon Platinum 8488C).", "Our DFT code, HSE06 single point with band energies (8 atoms, 75 k-points, bands at 5 k-points): 72 s on 16 vCPUs (Intel Xeon).", "Our DFT code, r²SCAN single point with band energies (8 atoms, 5×5×5 k-mesh, bands at 4 k-points): 7 s on 4 vCPUs (Intel Xeon).", "Our DFT code, r²SCAN DFPT Γ-point phonons, permittivity and Born charges with their ground state (8 atoms, 5×5×5 k-mesh, further k-points of its own for the field's response): 32 s on 16 vCPUs (AMD EPYC).", "pydefect, finite-size charge corrections, 12 runs: 2 to 3 s each on 4 vCPUs (AMD EPYC), summing to 32 s.", "Its runs, timed or not, include those on the perfect crystal, and any on an element, but not those behind its hull of competing phases."]}}